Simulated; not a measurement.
{"formula": "Fe5Ga2Al", "space_group": "I4/mmm", "property": "plasma frequency and Fermi velocity", "method": {"name": "r²SCAN", "program": "The DFT code and BoltzTraP2 26.3.1", "known_error": "In our tests on 28 metals, its plasma frequencies missed the measured ones by 13% in the median and were mostly too high, most of all in the magnets Fe and FeSn, at 1.7 and 2.6 times the measured."}, "notes": ["BoltzTraP2 interpolated the bands from 180 irreducible k-points. The sums over the Fermi surface are at 300 K, without spin–orbit coupling. The plasma frequency is Drude's, unscreened. All electrons are taken to have one mean free path λ, which isn't calculated. Correlations that make electrons heavier are left out.", "These are the figures of the magnetic order that is given, and can change much with that order.", "The remaining notes are on the crystal's structure and ground state.", "r²SCAN puts the magnetic metals Cr, Fe and Co too low in energy beside many of their compounds, so one that has been made can seem unstable, most of all where that element is among its competing phases.", "r²SCAN can give a metal moments that are too large, or that the real one lacks, and can choose the wrong order."], "values": {"plasma_frequency_eV": 5.56, "rms_fermi_velocity_1e5_m_per_s": 5.17, "resistivity_times_mean_free_path_1e-16_ohm_m2": 11.2, "lowest_plasma_frequency_eV": 4.7, "highest_plasma_frequency_eV": 5.95, "resistivity_times_mean_free_path_along_best_axis_1e-16_ohm_m2": 10.1, "resistivity_times_mean_free_path_along_worst_axis_1e-16_ohm_m2": 14.1, "spin_polarisation_of_current_percent": 83}, "structure": {"cell": {"a": 4.345, "c": 10.667}, "sites": [["Fe", "2a", 0, 0, 0], ["Fe", "8g", 0, 0.5, 0.1236], ["Ga", "4e", 0, 0, 0.2447], ["Al", "2b", 0, 0, 0.5]], "relaxed_in": "r²SCAN", "starting_structure": "a calculated one from the Alexandria database"}, "ground_state": {"method": "r²SCAN", "program": "dft", "energy_above_hull_meV_per_atom": 91, "magnetic_order": "ferromagnetic"}, "notes_on_the_results": {"notes": ["The plasma frequency is 5.95 eV in the ab plane and 4.70 along c, with a root mean square of 5.56.", "The resistivity times λ is 10.1 × 10⁻¹⁶ Ω m² in the ab plane and 14.1 along c, with a harmonic mean of 11.2.", "The mean plasma frequency is 5.32 eV for the majority spin and 1.64 eV for the minority spin, which add in squares. In these sums the two spins have 0.17 and 0.39 states per eV and atom, with root-mean-square velocities of 9.02 and 1.82 × 10⁵ m/s. With one relaxation time, the current's spin polarisation is 83%, in favour of the majority spin."]}, "run_times": {"this_property": ["r²SCAN single point with band energies, 3 runs (8 atoms, 864 k-points, spin-polarised): from 14 s (bands at 89 k-points) to 21 s (bands at 320 k-points) on 16 vCPUs (AMD EPYC), summing to 49 s.", "BoltzTraP2, band interpolation and Boltzmann transport, 2 runs (8 atoms, 13 bands): 27 s (180 irreducible k-points) and 30 s (89 irreducible k-points) on 4 vCPUs (Intel Xeon).", "Together these used 17 vCPU-minutes."]}}